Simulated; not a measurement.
{"formula": "Na3Y3(BO3)4", "space_group": "P6_3mc", "property": "lattice thermal conductivity", "of": {"temperature_K": 300}, "method": {"name": "the phonons' Boltzmann equation with three-phonon, four-phonon and isotope scattering, and wave-like tunnelling between branches, on forces from r²SCAN", "program": "The DFT code, phono3py 4.13 and FourPhonon 1.3, with our own scripts for the force constants", "known_error": "Our test against measurement left out runs that failed such a check."}, "notes": ["An element's sites are numbered in the order in which the structure lists them.", "Wavevectors q are in the reciprocal axes of the conventional cell.", "The remaining notes are on the crystal's structure and ground state.", "The gap in r²SCAN is typically 20 to 30% too narrow, by our tests."], "caution": "Some of these results are doubtful; see the notes after them.", "structure": {"cell": {"a": 10.187, "c": 6.68}, "sites": [["Na", "6c", 0.1774, 0.8226, 0], ["Y", "6c", 0.4768, 0.5232, 0.3114], ["B", "2b", "1/3", "2/3", 0.9837], ["B", "6c", 0.2018, 0.7982, 0.5319], ["O", "6c", 0.2295, 0.7705, 0.3381], ["O", "6c", 0.4117, 0.5883, 0.986], ["O", "12d", 0.0696, 0.3796, 0.6184]], "relaxed_in": "r²SCAN", "starting_structure": "a measured one from the Crystallography Open Database"}, "values": {"conductivity_W_per_m_K": null}, "ground_state": {"method": "r²SCAN", "program": "dft", "energy_above_hull_meV_per_atom": 12, "magnetic_order": "none"}, "notes_on_the_results": {"notes": ["The conductivity isn't settled, since the mesh of phonons is too coarse for it.", "The solution itself came to 1.09 W/(m K), as a mean over directions. That and the figures below may be far off, and count as no values. The force constants were fitted to the forces in 32 randomly displaced supercells, with Born charges found by perturbation theory with r²SCAN.", "By direction, the solution came to 1.18 W/(m K) in the plane of a and b, and 0.92 along c. These values by direction aren't settled, since the mesh of phonons is too coarse for them.", "The heat capacity is 2.07 MJ/(m³ K). In displacements as large as classical thermal motion's, the cubic forces are 14% of the harmonic ones. The strongest bonds set that figure, which says little of a loosely held atom. Over all the modes, most of which carry little heat, the phonons' widths are on average 6.8% of their frequencies. Four-phonon collisions make 17% of the scattering of those that carry the heat.", "Half of the heat is carried by phonons below 53 cm⁻¹, and nine tenths below 264, in a spectrum that reaches 1410 and whose widest gap runs from 967 to 1210. Half is carried by free paths of over 8.3 nm, in modes that hold 0.30% of the heat capacity. Half is carried by phonons that are faster than 2.9 km/s, and half by those that live longer than 3.6 ps. These medians follow whichever modes still carry the heat, so more scattering can raise them.", "By frequency, in steps of 50 cm⁻¹ from zero, the shares of the heat are 36, 39, 5, 4, 4, 5 and 2%, with 5% above 350. By branch, counted from the lowest at each wavevector, the first 6 carry 16, 27, 29, 1, 1 and 0%, and the other 126 together 26%.", "These are the 8 modes with the largest shares of the heat on this mesh of 175 wavevectors, each with its number of equivalent wavevectors, its frequency, speed and lifetime, and their joint share: branch 3 at q = (1/5, 0, 0), ×6, 53 cm⁻¹, 6.2 km/s, 6.1 ps, 18.5%; branch 2 at q = (1/5, 0, 0), ×6, 29 cm⁻¹, 2.9 km/s, 15 ps, 10.2%; branch 2 at q = (1/5, 0, 1/7), ×12, 38 cm⁻¹, 3.3 km/s, 4.6 ps, 6.9%; branch 3 at q = (1/5, 0, 1/7), ×12, 62 cm⁻¹, 5.4 km/s, 1.5 ps, 5.8%; branch 1 at q = (1/5, 0, 1/7), ×12, 36 cm⁻¹, 2.9 km/s, 3.8 ps, 4.3%; branch 1 at q = (1/5, 0, 0), ×6, 24 cm⁻¹, 3.2 km/s, 5.2 ps, 4.1%; branch 3 at q = (0, 0, 1/7), ×2, 41 cm⁻¹, 5.6 km/s, 4.6 ps, 3.8%; branch 2 at q = (1/5, 1/5, 1/7), ×12, 56 cm⁻¹, 2.9 km/s, 2.4 ps, 2.3%. The modes nearest Γ also stand for the longer waves that the mesh misses, so their shares, and those of the lowest frequencies, depend on the mesh. The four-phonon rates are sampled at random, so the lifetime and share of a mode that is scattered mostly that way can be far off.", "It would be 12% higher without four-phonon scattering, 1% higher with one isotope of each element, and the same by relaxation times, which treat every collision as resisting the flow. Tunnelling between modes gives 50% of it, or 0.55 W/(m K), which is left out of the shares of the heat above. Our own correction for the longest sound waves, which phono3py's mesh samples poorly, gives 11% of the conductivity. In grains of 100 nm, whose walls scatter every phonon, it is 1.01 W/(m K), or 93% as much. That includes 0.55 W/(m K) of tunnelling, which was calculated again with the walls' scattering added to the modes' widths. Of the heat in those grains, tunnelling aside, half is carried below 53 cm⁻¹ and nine tenths below 288, and the lowest three branches carry 67%. Tunnelling isn't calculated again for the mean values without four-phonon scattering and with one isotope of each element, but is held at 0.55 W/(m K).", "By the fitted force constants, the lowest optical mode at Γ is 69 cm⁻¹, moving the atoms mostly perpendicular to c, with 59% of its kinetic energy on Y, 24% on O (13% on O3) and 16% on Na; and the lowest mode of the waves that double the cell, at M, is 38 cm⁻¹, moving the atoms mostly perpendicular to c, with 49% of its kinetic energy on Y, 33% on O (15% on O3 and 11% on O1) and 13% on Na. Under 40 cm⁻¹ the fit can be off by tens of cm⁻¹, and can hide a weak instability. A mode can be low because its atoms are heavy, so these shares needn't show which atom is held most loosely.", "At 300 K its phonons are strongly damped. Heat then also shifts their frequencies, which is left out, and can change the value by a third or more.", "A separate calculation of its harmonic spectrum, by frozen waves, found no imaginary mode at its own wavevectors."]}, "run_times": {"this_property": ["Drawing of randomly displaced supercells: 3 s on 4 vCPUs (AMD EPYC).", "r²SCAN single point, 36 runs: from 9 s (176 atoms, 1 k-point) to 32 s (220 atoms, 2 k-points) on 16 vCPUs, summing to 11 min.", "r²SCAN DFPT permittivity and Born charges with their ground state (44 atoms, 36 k-points, further k-points of its own for the field's response): 27 s on 16 vCPUs (AMD EPYC).", "phono3py and FourPhonon, phonon Boltzmann transport with three-phonon scattering and randomly sampled four-phonon processes, after a fit of force constants to given forces (44 atoms, 175 three-phonon q-points): 7.9 min on 16 vCPUs (AMD EPYC).", "Together these used 5.3 vCPU-hours."]}}